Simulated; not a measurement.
{"formula": "NaWBr6", "space_group": "C2/c", "property": "electric field gradients and quadrupole couplings", "method": {"name": "r²SCAN+U+rVV10 (U = 3 eV on W)", "program": "dft", "known_error": "In our tests on 74 crystals, none a known magnet or with a U, 83 quadrupole couplings lay typically 10% from the measured ones, but small ones can be far off, and in four salts with nearly degenerate d orbitals Fe's Mössbauer splittings were mostly 1.6 to 3 times too large."}, "notes": ["The gradients are for atoms at rest. Vzz is the tensor's principal value of largest size. A coupling is the size of eQVzz/h, for the isotope's tabulated quadrupole moment Q (Stone, IAEA, INDC(NDS)-0833, 2021). A site's number counts its element's sites in the structure's order.", "Spin–orbit coupling is left out, which can move the gradients at and beside W. In our tests it moved some heavy elements' by next to nothing, and Bi's in Bi₂Se₃ by over half.", "We haven't compared a gradient at W with measurement, so the known error doesn't cover it.", "The gradients are those of the magnetic state, whose order, uneven filling of the orbitals or slight distortion can give a site a gradient or an asymmetry that the structure's symmetry forbids. Where it makes a site's atoms differ, the largest is given. An NQR line leaves out the hyperfine field of that order, which would split it.", "The remaining notes are on the crystal's structure and ground state.", "The magnetic orders were compared without spin–orbit coupling, which is strong on W, and can change which is lowest.", "r²SCAN+U+rVV10 can choose the wrong magnetic order, or give one to a crystal that really has none."], "caution": "The crystal's structure or ground state is in some doubt; see the notes after the results.", "structure": {"cell": {"a": 9.81, "b": 9.601, "c": 10.211, "beta": 89.49}, "sites": [["Na", "4e", 0, 0.5107, 0.25], ["W", "4c", 0.25, 0.25, 0], ["Br", "8f", 0.0172, 0.1827, 0.0673], ["Br", "8f", 0.181, 0.5038, -0.001], ["Br", "8f", 0.1844, 0.2266, 0.7636]], "relaxed_in": "r²SCAN+U+rVV10 (U = 3 eV on W)", "starting_structure": "a calculated one from the Alexandria database"}, "values": {"sites": {"Na": {"Vzz_1e21_V_per_m2": 0.34, "asymmetry": 0.59, "isotope": "23Na", "quadrupole_coupling_size_MHz": 0.862, "highest_NQR_line_MHz": 0.455}, "W": {"Vzz_1e21_V_per_m2": 19.8, "asymmetry": 0.37}, "Br1": {"Vzz_1e21_V_per_m2": 23.6, "asymmetry": 0.16, "Vzz_axis": "towards a neighbouring W", "isotope": "79Br", "quadrupole_coupling_size_MHz": 176, "highest_NQR_line_MHz": 88.6}, "Br2": {"Vzz_1e21_V_per_m2": 28.1, "asymmetry": 0.22, "Vzz_axis": "towards a neighbouring W", "isotope": "79Br", "quadrupole_coupling_size_MHz": 210, "highest_NQR_line_MHz": 106}, "Br3": {"Vzz_1e21_V_per_m2": 28.2, "asymmetry": 0.28, "Vzz_axis": "towards a neighbouring W", "isotope": "79Br", "quadrupole_coupling_size_MHz": 210, "highest_NQR_line_MHz": 107}}}, "ground_state": {"method": "r²SCAN+U+rVV10", "program": "dft", "energy_above_hull_meV_per_atom": 25, "magnetic_order": "antiferromagnetic"}, "notes_on_the_results": {"notes": ["By Löwdin's projections, Br1's p orbital along the axis of Vzz holds 1.61 electrons, and the two across it 1.82 each on average; Br2's p orbital along the axis of Vzz holds 1.62 electrons, and the two across it 1.88 each on average; Br3's p orbital along the axis of Vzz holds 1.62 electrons, and the two across it 1.87 each on average. These counts move charge from anions to cations, so they compare only between sites with like neighbours, and to about 0.03 electron. In our tests such counts followed large changes of a gradient, but not always those of about 10%.", "The remaining notes are on the crystal's structure and ground state.", "The electrons with a U may settle in several states, and this is the lowest that a search found in this cell.", "The gap in r²SCAN+U+rVV10 may be too narrow, but a U on Mo or W can also open a gap in a crystal that is really a metal."]}, "run_times": {"this_property": ["r²SCAN+U+rVV10 single point with electric field gradients (16 atoms, 96 k-points, spin-polarised): 1.9 min on 16 vCPUs (Intel Xeon).", "r²SCAN+U+rVV10 single point (16 atoms, 96 k-points, spin-polarised): 3.0 min on 16 vCPUs (Intel Xeon).", "Together these used 77 vCPU-minutes."]}}